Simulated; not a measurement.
{"formula": "Li3Tb2YS6", "space_group": "C2/m", "property": "refractive index and optical absorption", "method": {"name": "r²SCAN by independent particles, moved to HSE06's gap, without excitons, local fields, phonons or spin–orbit coupling", "program": "our DFT code", "known_error": "We have no test with 4f electrons held in the core, and in our tests on 54 other crystals with direct gaps over 1.2 eV, it missed the refractive index measured below the gap by 3% on average."}, "notes": ["The 4f electrons of Tb are held in the core, so every transition from or to them is missing, and the real crystal can absorb light below these onsets.", "The onsets share the error of HSE06's gap. In our tests on six semiconductors with 4f electrons in the core, HSE06's gap was narrower than the measured one, mostly an edge of absorption, by 0.35 eV on average and by up to 0.6.", "Coordinates of k are in the reciprocal axes of the conventional cell.", "The remaining notes are on the crystal's structure and ground state.", "Tb is calculated as trivalent, with its 4f electrons held in the core, so their moment and levels are left out. Its PAW file is pslibrary's, regenerated with an added f projector that was set by agreement with VASP.", "The gap in r²SCAN is usually too narrow, but the 4f levels that are left out, above all Pr's and Tb's, can really lie inside a wide gap, and make the real one narrower still."], "values": {"refractive_index_at_long_wavelengths": 2.32, "electronic_permittivity": 5.39, "refractive_index_at_589_nm": 2.44, "refractive_index_at_589_nm_by_polarisation": {"perpendicular to the ab plane": 2.36, "along a": 2.48, "along b": 2.48}, "birefringence_at_long_wavelengths": 0.093, "birefringence_at_589_nm": 0.114, "abbe_number": 15, "onset_of_direct_absorption_at_1_per_μm_eV": 3.84, "onset_above_band_gap_eV": 1.01, "onset_of_direct_absorption_at_10_per_μm_eV": 3.9, "direct_absorption_at_589_nm_per_μm": 0, "efficiency_of_an_ideal_solar_cell_0.5_μm_thick_by_direct_absorption_percent": 0.2}, "structure": {"cell": {"a": 6.789, "b": 11.759, "c": 6.578, "beta": 110.12}, "sites": [["Li", "2a", 0, 0, 0], ["Li", "4g", 0, 0.3339, 0], ["Tb", "4h", 0, 0.1667, 0.5], ["Y", "2d", 0, 0.5, 0.5], ["S", "4i", 0.251, 0, 0.7501], ["S", "8j", 0.2504, 0.1662, 0.2497]], "relaxed_in": "r²SCAN", "starting_structure": "a calculated one from the Alexandria database"}, "ground_state": {"method": "r²SCAN", "program": "our DFT code", "energy_above_hull_meV_per_atom": 0, "magnetic_order_without_4f_moments": "none"}, "notes_on_the_results": {"notes": ["Every transition is moved up by 0.56 eV, which makes the least direct gap 3.34 eV, as in HSE06. The band gap in HSE06 is 2.83 eV, and without phonons nothing is absorbed between the two.", "The transition across r²SCAN's least direct gap, at the zone-boundary point k = (0.5, 0.5, −0.5), is forbidden or nearly so: its Kane energy 2|p|²/m is under 0.01 eV. The first transition at that point whose mean Kane energy is 1 eV or more lies 0.53 eV higher.", "Direct absorption that is under 1 per μm, but can still matter in a thick piece, begins at the least direct gap of 3.34 eV.", "The polarisations' onsets lie close together: their spread, from where one reaches 1 per μm to where all do, is 0.02 eV.", "Up to 10 eV, the mean ε₂, smoothed by 0.1 eV, has peaks of 9.5 at 4.6 eV and 10 at 7.0 eV.", "Sunlight (AM1.5G) offers 2.9 mA/cm² above the band gap of 2.83 eV, of which a film 500 nm thick on a mirror, with no reflection at its front, absorbs 0.1 by direct transitions. With only the radiative loss of a perfect absorber with that gap, a film's efficiency would be 0.2%. With so indirect a gap a real film also absorbs with a phonon's help, as silicon does, and could be far more efficient."]}, "run_times": {"this_property": ["Our DFT code, HSE06 single point with band energies (12 atoms, 36 k-points, bands at 4 k-points): 1.9 min on 16 vCPUs (Intel Xeon).", "Our DFT code, r²SCAN single point with independent-particle optics (12 atoms, 80 k-points, 102 bands, k·p interpolation between the k-points): 1.8 min on 4 vCPUs (Intel Xeon).", "Our DFT code, r²SCAN single point with independent-particle optics (12 atoms, 80 k-points, 1 k-point for the optics, 38 empty bands): 24 s on 4 vCPUs (Intel Xeon).", "Together these used 39 vCPU-minutes."]}}